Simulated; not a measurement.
{"property": "capture of carriers at a defect's level", "host": "Hf₀.₅Zr₀.₅O₂ in hafnia's polar orthorhombic form, with Hf and Zr in alternate (001) planes", "formula": "HfZrO4", "space_group": "Pc", "defect": "C on a site of O", "symbol": "C_O", "level": "(+4/+3)", "method": "Every value is calculated by DFT, and not measured, in our plane-wave PAW DFT code. Each is under its method's name: the screened hybrid HSE06; DD-r²SCAN, which is r²SCAN with a share of 1/ε∞ = 0.205 of unscreened exact exchange; the middle-range hybrid HISS; or plain r²SCAN, whose gap is too narrow. The cell has 144 sites, on r²SCAN's lattice, with one mean-value k-point and smooth cutoffs centred on 510 eV (HSE06 and HISS) and 540 eV (DD-r²SCAN and r²SCAN). Each charge's start came from a search of many sites, shapes and spins in r²SCAN and HSE06, on an earlier build. HSE06 relaxed those starts. To find two states that a downhill path joins, one charge's structure is then given the other charge and relaxed. Each method relaxed both states at those spins, and followed each along the line through the minima, with closed shells kept unpolarised. Lower electronic states were searched for at both minima's structures, and not at the other points. The points take a looser SCF tolerance than the default, which moved a test's energy by under 0.2 meV. Where the carrier leaves its orbital on the defect, the difference of the two curves is extended as a straight line. Levels have Kumagai and Oba's correction (Phys. Rev. B 89, 195205), and count from that method's own band edges. The ions beyond the cell are added, as a second vibration that a point charge displaces, to the relaxation energies, Huang–Rhys factors, light, barriers and cross-sections. Cross-sections follow Alkauskas, Yan and Van de Walle (Phys. Rev. B 90, 075202), on each method's anharmonic curves. All take HSE06's electron–phonon coupling with the bands within 26 meV of the edge, uncorrected for the cell's charge, and a point charge's Sommerfeld factor at HSE06's harmonic mean mass. That analysis is by our own code. There is no spin–orbit coupling, dispersion term, vibrational entropy or narrowing of the gap by vibrations.", "lab_check": {"result": "This kind missed most of the marks that were set before it was compared with measurements. Only its levels passed. The figures are HSE06's, mostly for Si, Ge and GaN, and no gate oxide or silicon nitride was checked.", "levels": "Passed in HSE06 and DD-r²SCAN, and missed in the other two. 55 of 57 were found, and missed by 0.13 eV on average (10% of the gap), and by up to 0.67. DD-r²SCAN's missed by 0.13, HISS's by 0.18 and r²SCAN's by 0.28. Differences within a host missed by 0.14 eV, which is 90% of their mean size, though those over 0.2 eV had the right sign in 93% of pairs. The only three in oxides (Ga₂O₃ and ZnO) were all about 0.4 eV too shallow (34 to 71% of their depth). HSE06's gaps of GaN and AlN are 8% too narrow, and the other hybrids' 5 to 16% too wide. Oxides' gaps may be further off.", "relaxation_energies": "Missed. 20 were too large by 0.17 eV on average (53% of the measured mean), as an offset and not a factor, and the other hybrids' were larger still. In GaN about 0.07 eV of that comes from how the measured ones are defined. Changes within a host were good to 28%, and those over 0.1 eV had the right sign in 96% of pairs. Ten phonon energies were 37% too low, largely as they leave out the ions beyond the cell.", "light": "Missed. All 16 energies were too low, by 0.45 eV on average (17%; DD-r²SCAN's missed by 12% and HISS's by 11%) and by up to 1.3 in ZnO, though changes over 0.2 eV within a host all had the right sign. Ten widths in GaN were within 11% on average, but their order was unreliable.", "cross_sections": "Missed badly. 30 of 44 got a value. The 16 that release under three times their relaxation energy were off by a median factor of 10, and by up to 10⁵. The other 14 were off by a median factor of about 6,000, and by up to 10¹⁰ or more, nearly all too low, as were all 7 at attractive centres.", "barriers": "Missed. The cross-sections' own had a value for only 11, which missed by 0.02 eV on average, or as much as their size. Of the 16 classical barriers on the curves, 8 were under 0.1 eV, and the rest were 0.12 to 2.3 eV. So a high barrier or a small cross-section here doesn't show that the real capture is slow."}, "known_error": "A random sample, of 69 levels of 25 defects, was repeated in HSE06 in a cell about twice as large, at one k-point. In gaps over 2 eV the levels moved by 0.3% of the gap on average, the relaxation energies by 1.5% of their mean and the barriers by 5% of theirs. In narrower gaps those were 1.3%, 7% and 27%, the last mostly in a few cases. Cross-sections typically moved under twofold, but at worst by over 10⁵ (in Ge). By the later, fuller set of those repeats, about one in nine distances between the minima, and one in seven Huang–Rhys factors, moved by 10% or more. Searching 26 crossings in all coordinates changed their barriers by about 20% of their mean, and lowered 5 by over 0.1 eV. In a small cell, VASP's HSE06 repeated 172 sums of the two relaxation energies to 0.3% of their mean in the wider gaps, and to 0.5% in the narrower. In one more it ended in another electronic state, and was 55% higher. A barrier that rests on an extended curve is rough. Searching 61 defects again, with three times the random moves, found a lower state at 7 of their 183 stable charges (4%).", "definitions": "Q is the mass-weighted distance along the straight line from the higher charge's minimum (x = 0) to the lower's (x = 1). A charge's relaxation energy is its energy at the other's structure above its own minimum. Its phonon energy is from the cell's curvature along Q about that minimum, and its Huang–Rhys factor counts the phonons in its relaxation. A barrier on the curves is the least classical energy at which the two states meet, with the carrier at its band's edge. Tunnelling or a crossing off the line can make a real activation energy far lower, and a repulsive centre's field adds to it. Marcus's is (released − λ)²/4λ, for the mean relaxation energy λ, where the two are within twofold. A capture is inverted if it releases more than the final charge's relaxation energy. Light's energies are vertical ones, between the level and that band's edge. They're given where they lie in the gap and both charges keep the carrier on the defect, and don't show that it glows. A width is at half height, for a Gaussian. It takes one vibration along the line for all those in the cell, and so is narrower than they would give wherever soft and stiff ones both take part. A cross-section is for direct capture by many phonons alone, into one final structure, and is the coefficient over √(3kT/m), with the density-of-states mass. It leaves out capture through excited or hydrogen-like states, other vibrations, Auger capture and light, so a real one can be far larger. The carrier is taken to be in its band, though many oxides trap holes by themselves. A host's atom between the sites, with an empty site beside it, has sometimes just swung aside by about 1 Å, with its bonds whole. A small v is a vacancy.", "notes_with_values_in_HSE06_unless_they_name_another_method": ["In this host HSE06 traps a hole with no defect, about 0.35 eV from its band's edge. So a defect binds one only by as much as its level is deeper than that.", "Some of these results are doubtful; see the notes after them."], "band_gap_eV": {"HSE06": 5.62, "DD-r²SCAN": 6.33, "HISS": 6.49, "r²SCAN": 4.47}, "level_above_valence_band_eV": {"HSE06": 4.27, "DD-r²SCAN": 4.63, "HISS": 4.93, "r²SCAN": 3.47}, "distance_between_the_minima_u½Å": {"HSE06": 4.69, "DD-r²SCAN": 4.59, "HISS": 4.52, "r²SCAN": 4.62}, "longest_move_of_an_atom_Å": {"HSE06": 0.3, "DD-r²SCAN": 0.3, "HISS": 0.3, "r²SCAN": 0.3}, "part_of_each_relaxation_energy_from_ions_beyond_the_cell_eV": 0.29, "states": [{"charge": 4, "net_spin_μB": 0, "structure_in_HSE06": "One O lies between the sites, with 1 C at 1.41 Å, 2 Hf at 2.15 to 2.29 Å, 3 O at 2.28 to 2.62 Å and 1 Zr at 2.80 Å. One C lies between the sites, with 3 O at 1.41 to 1.44 Å, 1 Zr at 2.21 Å and 2 Hf at 2.58 to 2.78 Å. A 4-fold site of O is empty, 1.56 Å from the O and 1.46 Å from the C. A 4-fold site of O is empty, 1.15 Å from the O and 2.52 Å from the C. The two empty sites are 2.53 Å apart. Those two atoms are 1.41 Å apart. Of the host's other atoms, these have drawn together: O–Hf from 3.28 to 2.50 Å and Zr–O from 3.23 to 2.42 Å.", "relaxation_energy_eV": {"HSE06": 1.32, "DD-r²SCAN": 1.35, "HISS": 1.4, "r²SCAN": 1.22}, "phonon_energy_meV": {"HSE06": 22, "DD-r²SCAN": 23, "HISS": 23, "r²SCAN": 21}, "Huang_Rhys_factor": {"HSE06": 51.0, "DD-r²SCAN": 51.0, "HISS": 51.0, "r²SCAN": 48.0}}, {"charge": 3, "net_spin_μB": 1, "structure_in_HSE06": "One O lies between the sites, with 1 C at 1.39 Å, 2 Hf at 2.10 to 2.20 Å and 3 O at 2.24 to 2.68 Å. One C lies between the sites, with 3 O at 1.39 to 1.43 Å, 1 Zr at 2.17 Å and 2 Hf at 2.62 to 2.75 Å. A 4-fold site of O is empty, 1.35 Å from the O and 1.50 Å from the C. A 4-fold site of O is empty, 1.37 Å from the O and 2.68 Å from the C. The two empty sites are 2.53 Å apart. Those two atoms are 1.39 Å apart.", "relaxation_is_a_rough_one_from_an_extended_curve_in": "HSE06, DD-r²SCAN and r²SCAN", "relaxation_energy_eV": {"HSE06": 1.15, "DD-r²SCAN": 1.23, "HISS": 1.22, "r²SCAN": 1.12}, "phonon_energy_meV": {"HSE06": 21, "DD-r²SCAN": 22, "HISS": 22, "r²SCAN": 20}, "Huang_Rhys_factor": {"HSE06": 45.0, "DD-r²SCAN": 47.0, "HISS": 45.0, "r²SCAN": 45.0}}], "electron_capture": {"reaction": "C_O(+4) + e⁻ → C_O(+3)", "centre": "attractive", "energy_released_eV": {"HSE06": 1.35, "DD-r²SCAN": 1.7, "HISS": 1.56, "r²SCAN": 1.0}, "barrier_rests_on_an_extended_curve_in": "HSE06, DD-r²SCAN, HISS and r²SCAN", "barrier_on_the_curves_eV": {"HSE06": 0.01, "DD-r²SCAN": 0.06, "HISS": 0.02, "r²SCAN": 0.0}, "Marcus's_barrier_eV": {"HSE06": 0.0, "DD-r²SCAN": 0.03, "HISS": 0.01, "r²SCAN": 0.01}, "emitted_light_eV": {"HISS": 0.34}, "absorbed_light_that_frees_the_carrier_eV": {"HSE06": 2.67, "DD-r²SCAN": 3.05, "HISS": 2.96, "r²SCAN": 2.23}, "doubts_on_the_cross_section": "A value over 2.4e-14 cm² passes what s-wave scattering allows at 300 K, so it only shows that the capture is very fast.", "direct_multiphonon_cross_section_at_300_K_cm²": {"HSE06": 1.4e-12, "DD-r²SCAN": 3.5e-13, "HISS": 9.4e-13, "r²SCAN": 1.5e-12}, "its_range_among_the_hybrids_in_decades": 0.6, "in_HSE06": {"coupling_eV_per_u½Å": 0.027, "coupling_taken_at": "C_O(+3)", "Sommerfeld_factor_at_300_K": 37.0, "coefficient_at_300_K_cm³_per_s": 1.2e-05, "cross_section_cm²": {"150 K": 2.7e-12, "450 K": 8.8e-13}, "its_activation_energy_near_300_K_eV": -0.03}}, "hole_capture": {"reaction": "C_O(+3) + h⁺ → C_O(+4)", "centre": "repulsive", "energy_released_eV": {"HSE06": 4.27, "DD-r²SCAN": 4.63, "HISS": 4.93, "r²SCAN": 3.47}, "barrier_on_the_curves_eV": {"HSE06": "over 2.5", "DD-r²SCAN": "over 2.5", "HISS": "over 2.5"}, "Marcus's_barrier_eV": {"HSE06": 1.86, "DD-r²SCAN": 2.16, "HISS": "over 2.5", "r²SCAN": 1.13}, "emitted_light_eV": {"HSE06": 2.95, "DD-r²SCAN": 3.28, "HISS": 3.53, "r²SCAN": 2.24}, "its_width_at_0_K_eV": {"HSE06": 0.48, "DD-r²SCAN": 0.49, "HISS": 0.5, "r²SCAN": 0.47}, "absorbed_light_that_frees_the_carrier_eV": {"HISS": 6.15}, "doubts_on_the_cross_section": "In HSE06 the capture releases over three times its relaxation energy, where one vibration gives far too little, and other routes usually take over. A point charge overstates the repulsion of so heavy or weakly screened a carrier.", "direct_multiphonon_cross_section_at_300_K_cm²": {"HSE06": "under 1e-24", "DD-r²SCAN": "under 1e-24", "HISS": "under 1e-24", "r²SCAN": "under 1e-24"}, "in_HSE06": {"coupling_eV_per_u½Å": 0.0086, "coupling_taken_at": "C_O(+3)", "Sommerfeld_factor_at_300_K": 2e-05}}, "agreement_between_methods": {"the_level_lies": {"in the gap's upper half": "HSE06, DD-r²SCAN, HISS and r²SCAN"}, "the_lower_barrier_on_the_curves_is": {"the electron's": "HSE06, DD-r²SCAN, HISS and r²SCAN"}, "the_electron's_capture_is": {"inverted": "HSE06, DD-r²SCAN and HISS", "not inverted": "r²SCAN"}, "the_hole's_capture_is": {"inverted": "HSE06, DD-r²SCAN, HISS and r²SCAN"}, "range_of_λ_among_the_hybrids_as_percent_of_its_mean": 6}, "atoms_in_HSE06": {"orbital_that_takes_the_carrier": "By Löwdin's projections at x = 0.5 and one k-point, which can make like atoms differ, it has 53% on Zr4 (mostly d), 11% on Hf1 (mostly d) and 5% on Hf2 (mostly d), and 5% on the half of the atoms that is furthest from the defect.", "bonds_and_near_distances_that_change_most_Å_from_+4_to_+3": ["Zr4–O12 2.424 → 2.970", "O11–Hf2 2.497 → 2.825", "Zr3–O1 2.796 → 2.977", "Zr4–O10 2.001 → 2.126", "Zr4–O9 2.410 → 2.308", "O1–Hf2 2.288 → 2.200"], "columns": "atom | place at x = 0, in Å from the defect's middle | move to x = 1, in Å | moments at x = 0 and 1, in μB | Bader charges likewise", "nearest_atoms": ["C1 | -0.38 -0.87 -0.65 | 0.00 -0.09 -0.13 | 0.00 0.01 | 1.07 1.12", "O1 | -0.05 0.03 0.38 | -0.02 -0.01 -0.22 | 0.00 0.04 | -1.31 -1.35", "O2 | -1.63 -1.52 -0.46 | -0.01 -0.05 -0.07 | 0.00 0.00 | -1.28 -1.28", "O3 | 0.59 -1.94 -0.58 | 0.02 -0.04 -0.05 | 0.00 0.00 | -1.28 -1.30", "Hf1 | 2.00 -0.59 0.30 | -0.06 0.06 0.05 | 0.00 0.14 | 2.73 2.67", "Zr1 | -1.35 -0.58 -2.61 | -0.02 -0.03 -0.07 | 0.00 0.00 | 2.60 2.58", "Hf2 | -1.16 2.03 0.36 | 0.09 -0.06 -0.05 | 0.00 0.06 | 2.78 2.75", "O4 | 0.16 0.49 3.71 | -0.06 -0.06 0.12 | 0.00 0.03 | -1.41 -1.42", "Zr2 | 1.41 1.90 -2.40 | 0.01 -0.01 -0.02 | 0.00 0.00 | 2.72 2.72", "O5 | 0.67 2.65 -0.60 | 0.05 0.02 0.00 | 0.00 0.01 | -1.38 -1.39", "Zr3 | -1.34 -0.69 2.75 | -0.01 0.02 0.01 | 0.00 0.05 | 2.75 2.72", "O6 | 0.32 0.45 -3.54 | 0.00 0.00 -0.02 | 0.00 0.00 | -1.40 -1.40", "O7 | -0.26 2.71 2.03 | -0.12 0.05 -0.02 | 0.00 0.03 | -1.37 -1.39", "O8 | 2.67 0.74 -1.12 | 0.00 0.02 0.02 | 0.00 0.00 | -1.39 -1.40", "Zr4 | 1.60 2.07 3.02 | -0.11 -0.18 -0.22 | 0.00 0.46 | 2.73 2.35", "O9 | 2.95 0.80 1.47 | 0.10 0.00 0.01 | 0.00 0.03 | -1.39 -1.41", "O10 | 0.75 2.86 4.65 | 0.04 -0.05 -0.07 | 0.00 0.01 | -1.35 -1.37", "Zr5 | 4.08 -0.61 2.75 | 0.01 0.01 0.01 | 0.00 0.01 | 2.75 2.75", "O11 | -2.82 3.30 1.73 | -0.14 0.10 0.12 | 0.00 0.00 | -1.39 -1.38", "Zr6 | -1.26 4.49 2.71 | -0.02 0.01 0.00 | 0.00 0.01 | 2.76 2.75", "O12 | 3.25 3.31 4.29 | 0.16 0.14 0.16 | 0.00 0.00 | -1.40 -1.38"]}, "curves_in_HSE06": {"columns": "x | Q in u½Å | the cell's energy in eV above its own minimum, of C_O(+4) | of C_O(+3). Brackets mark a point that the curve leaves out, as one charge's electrons are changing their state there or before it, and a dash one that wasn't obtained.", "points": ["-1.11 | -5.21 | 2.673 | –", "-0.88 | -4.14 | 1.460 | –", "-0.63 | -2.96 | 0.650 | –", "-0.35 | -1.65 | 0.178 | (1.010)", "0.00 | 0.00 | 0.000 | (0.767)", "0.25 | 1.17 | 0.073 | 0.517", "0.50 | 2.35 | 0.276 | 0.253", "0.75 | 3.52 | 0.597 | 0.068", "1.00 | 4.69 | 1.035 | 0.000", "1.36 | 6.40 | 1.898 | 0.165", "1.68 | 7.90 | 2.903 | 0.621", "2.01 | 9.42 | 4.170 | 1.417", "2.34 | 10.96 | 5.749 | 2.615"]}, "host_crystal": {"primitive_cell_Å": ["0.0000 5.0511 0.0000", "-0.0077 0.0000 5.0781", "5.2654 0.0000 -0.0080"], "supercell_matrix": [[-2, 1, -1], [1, -2, -1], [-1, -2, 1]], "nearest_image_Å": 12.5, "means_over_directions_in_r²SCAN": {"optical_permittivity": 4.88, "static_permittivity": 23.6, "mean_longitudinal_optical_phonon_meV": 83}, "masses_of_one_band_and_valley_in_HSE06": {"electron": {"density_of_states": 1.8, "harmonic_mean": 1.8}, "hole": {"density_of_states": 2.5, "harmonic_mean": 1.7}}}, "notes_on_the_results": {"notes_with_values_in_HSE06_unless_they_name_another_method": ["In C_O(+4), C has left its site.", "This C_O(+3) lies 1.41 eV above the lowest that was found at that charge, and so is metastable. The level between the two charges' lowest states is at 2.86 eV from the valence band's edge.", "In C_O(+3), C has left its site.", "In HISS and r²SCAN the carrier changes its orbital on the defect between the minima. The curves keep to one orbital, so barriers beyond that change are less sure."]}, "run_times": ["HSE06 relaxation and search for lower electronic states in our DFT code, 4 runs (144 atoms): 27 to 38 s each on one H100.", "HSE06 in our DFT code: both charges' relaxations, the points of both curves, and the searches for lower electronic states (144 atoms): 194 s on one H100.", "HSE06 relaxation of the perfect supercell, and band edges in the primitive cell, in our DFT code (144 atoms): 24 s on one H200.", "HSE06 electron–phonon couplings with the band edges in our DFT code (144 atoms): 135 s on one H100.", "DD-r²SCAN in our DFT code: both charges' relaxations, the points of both curves, and the searches for lower electronic states (144 atoms): 246 s on one H100.", "DD-r²SCAN relaxation of the perfect supercell, and band edges in the primitive cell, in our DFT code (144 atoms): 24 s on one H200.", "HISS in our DFT code: both charges' relaxations, the points of both curves, and the searches for lower electronic states (144 atoms): 264 s on one H100.", "HISS relaxation of the perfect supercell, and band edges in the primitive cell, in our DFT code (144 atoms): 34 s on one H200.", "r²SCAN in our DFT code: both charges' relaxations, the points of both curves, and the searches for lower electronic states (144 atoms): 1,024 s on 32 vCPUs (AMD EPYC 9755).", "r²SCAN relaxation of the perfect supercell, and band edges in the primitive cell, in our DFT code (144 atoms): 17 s on 32 vCPUs (AMD EPYC)."]}